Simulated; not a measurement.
{"formula": "Ti4GeSb7", "space_group": "Pm", "property": "relaxed structure and formation energy", "method": {"name": "r²SCAN", "program": "dft", "known_error": "On compounds other than oxides and halides in our tests, it missed measured formation enthalpies by 0.06 eV per atom and volumes by 1.6% on average. Its competing phases and elements may have used any of our builds. Put on one zero, their energies agreed within 0.13 meV per atom in nine of ten, but about one magnetic run in fifty ended in another state."}, "notes": ["A learned potential took the relaxation's first steps, and DFT finished it. No distortion of lower symmetry was looked for, except any that an order of spins or orbitals brings, so the crystal may be unstable against one.", "The values with spin–orbit coupling rest on a further run, with no atom moved. All the others leave it out.", "The hull is built from a list of measured and predicted phases of these elements, in the same method. Most of those were relaxed by a learned potential and then loosely by DFT, which in a few left the potential's cell as it was.", "In our tests the cohesive energies of 22 transition metals missed by 0.4 eV per atom on average, and a compound carries its elements' errors in proportion.", "The states at the Fermi level are averaged over about 0.1 eV.", "A label such as Ti1 counts that element's sites, in the structure's order.", "The formation energy is relative to ω-Ti (lower in r²SCAN than its usual form), diamond Ge and rhombohedral Sb.", "Our list of phases has no other structure of this formula, so none was compared."], "structure": {"cell": {"a": 7.161, "b": 3.849, "c": 9.22, "beta": 90.55}, "sites": [["Ti", "1a", 0, 0, 0], ["Ti", "1a", 0.4944, 0, 0.1723], ["Ti", "1b", 0.4886, 0.5, 0.6662], ["Ti", "1b", 0.9874, 0.5, 0.4885], ["Ge", "1a", 0.1017, 0, 0.2848], ["Sb", "1a", 0.1848, 0, 0.6753], ["Sb", "1a", 0.6054, 0, 0.8796], ["Sb", "1a", 0.6786, 0, 0.4756], ["Sb", "1b", 0.3007, 0.5, 0.9885], ["Sb", "1b", 0.3584, 0.5, 0.3718], ["Sb", "1b", 0.8146, 0.5, 0.1902], ["Sb", "1b", 0.8818, 0.5, 0.7846]], "relaxed_in": "r²SCAN", "before_relaxation": {"source": "a guess, made by putting other elements into another crystal's structure, and relaxing or resizing it with learned potentials", "space_group": "Pm", "cell": {"a": 7.192, "b": 3.854, "c": 9.186, "beta": 90.63}, "sites": [["Ti", "1a", 0, 0, 0], ["Ti", "1a", 0.4911, 0, 0.1693], ["Ti", "1b", 0.4934, 0.5, 0.6632], ["Ti", "1b", 0.9872, 0.5, 0.4889], ["Ge", "1a", 0.0971, 0, 0.2854], ["Sb", "1a", 0.1883, 0, 0.6774], ["Sb", "1a", 0.6064, 0, 0.8771], ["Sb", "1a", 0.6795, 0, 0.4706], ["Sb", "1b", 0.2998, 0.5, 0.9846], ["Sb", "1b", 0.3539, 0.5, 0.3707], ["Sb", "1b", 0.8106, 0.5, 0.1879], ["Sb", "1b", 0.8839, 0.5, 0.7852]]}}, "values": {"formation_energy_eV_per_atom": -0.374, "energy_above_hull_meV_per_atom": 51, "cohesive_energy_eV_per_atom": 3.74, "band_gap_eV": 0.0, "states_at_fermi_level_per_eV_per_atom": 0.36, "unenhanced_sommerfeld_coefficient_mJ_per_K2_per_mol_of_atoms": 0.84, "density_g_per_cm3": 7.29, "volume_Å3_per_atom": 21.18, "magnetic_order": "none", "formation_energy_with_spin_orbit_eV_per_atom": -0.372, "band_gap_with_spin_orbit_eV": 0.0, "states_at_fermi_level_with_spin_orbit_per_eV_per_atom": 0.36, "dimensions_of_bonding": 3, "is_polar": true, "nearest_neighbours_Å": {"Ti–Ge": 2.72, "Ge–Sb": 2.77, "Ti–Sb": 2.82}, "neighbours": {"Ti1": "1 Ge at 2.72 Å and 8 Sb at 2.89 to 3.29 Å", "Ti2": "8 Sb at 2.82 to 3.08 Å and 1 Ge at 3.01 Å", "Ti3": "9 Sb at 2.86 to 3.27 Å", "Ti4": "2 Ge at 2.82 Å and 7 Sb at 2.84 to 3.01 Å", "Ge": "4 Ti (1 at 2.72, 2 at 2.82 and 1 at 3.01 Å) and 4 Sb (2 at 2.77 and 2 at 2.94 Å)", "Sb1": "5 Ti (2 at 2.91, 2 at 2.94 and 1 at 3.29 Å) and 2 Sb at 3.08 Å", "Sb2 and Sb7": "4 Ti at 2.82 to 3.03 Å and 4 Sb at 2.90 to 3.08 Å", "Sb3": "5 Ti (2 at 2.93, 2 at 2.95 and 1 at 3.08 Å) and 4 Sb (2 at 3.14 and 2 at 3.41 Å)", "Sb4": "5 Ti (2 at 2.89, 2 at 2.91 and 1 at 3.27 Å) and 2 Sb at 3.08 Å", "Sb5": "2 Ge at 2.77 Å, 4 Ti (2 at 2.84, 1 at 2.86 and 1 at 2.88 Å) and 2 Sb at 3.14 Å", "Sb6": "5 Ti (2 at 2.93, 2 at 3.00 and 1 at 3.01 Å), 2 Ge at 2.94 Å and 2 Sb at 3.41 Å"}, "shortest_distances_of_other_pairs_Å": {"Ti–Ti": 3.85, "Ge–Ge": 3.85}, "lowest_mixture_of_other_formulas": [{"formula": "TiSb2", "space_group": "I4/mcm", "share_of_atoms": 0.688, "formation_energy_eV_per_atom": -0.417, "structure_is_from": "the Materials Project"}, {"formula": "Ti5Ge4", "space_group": "Pnma", "share_of_atoms": 0.188, "formation_energy_eV_per_atom": -0.737, "structure_is_from": "the Materials Project"}, {"formula": "Sb", "share_of_atoms": 0.125}], "energy_above_that_mixture_meV_per_atom": 51}, "notes_on_the_results": {"notes": ["The relaxed crystal is itself among the listed phases, one built by analogy with a form of Hf₄GeSb₇.", "No lower state came from starting with parallel or opposed spins."]}, "run_times": {"relaxation_and_ground_state": ["The learned potential PET-MAD, first guess at the structure, which DFT may not use (12 atoms): 12 s on 4 vCPUs (Intel Xeon).", "r²SCAN single point, 3 runs (12 atoms): from 18 s (120 k-points, light settings) to 31 s (40 k-points, spin-polarised) on 4 vCPUs, summing to 70 s.", "r²SCAN single point, 12 runs: from 10 s (12 atoms, 120 k-points, spin-polarised, light settings) to 28 s (24 atoms, 60 k-points, spin-polarised, light settings) on 16 vCPUs, summing to 3.1 min.", "r²SCAN relaxation (12 atoms, 150 k-points, 6 steps): 26 s on 16 vCPUs (AMD EPYC).", "r²SCAN single point with band energies (12 atoms, 168 k-points, bands at 255 k-points): 27 s on 16 vCPUs (AMD EPYC).", "r²SCAN single point with density of states (12 atoms, 72 k-points, 576-point k-mesh for the density of states): 39 s on 16 vCPUs (Intel Xeon).", "r²SCAN+SOC single point with density of states (12 atoms, 72 k-points, 576-point k-mesh for the density of states): 75 s on 16 vCPUs (AMD EPYC).", "Together these used 1.7 vCPU-hours."]}}